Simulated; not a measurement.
{"step": "Al(Me-amd)* → Al* + Me-amd*", "abbreviations": {"Me-amd": "N,N'-dimethylacetamidinate, C4H9N2"}, "face": "Co(0001)", "about": "Part of a network of reactions for the thermal atomic layer deposition of Co on itself. The slab was cut from the crystal at rev-vdW-DF2's lattice (a = 2.478, c = 4.003 Å), and is 6.0 Å thick, with its lowest 50% of atoms held. It's a magnet in rev-vdW-DF2, with up to 1.7 μB on an atom, and the learned potentials that proposed its structures take no spin. In rev-vdW-DF2's tests of this slab with Cl, CO and an adatom, a finer k-mesh than the energies' moved an energy of adsorption by up to 0.02 eV (1.2%), a wider cell (where the site was the same) by 0.01 eV (0.7%), and more held layers by 0.02 eV (0.9%), where the percentages are of those energies' mean size. r²SCAN+rVV10 makes the clean slab a stronger magnet than rev-vdW-DF2 does (1.80 μB an atom against 1.67), and can stand apart on it: counted from CH₄ and H₂, it puts a C atom 0.67 eV higher, against at most 0.13 on the pure metals without spin.", "method": "Plane-wave PAW DFT in our DFT code. rev-vdW-DF2 made the structures and vibrations, from starts that learned potentials proposed, and r²SCAN+rVV10, optB88-vdW and RPBE are single points on those structures. optB88-vdW is close kin to rev-vdW-DF2, so their agreement shows little, and RPBE has no dispersion, so it binds large fragments too weakly. A star marks what is adsorbed. Each fragment is alone in its cell on a clean face, where a film that grows is crowded and rough. Energies are electronic, with no zero-point energy unless they say so. The slab is Co64, with its lowest 32 atoms held, in a cell of 0.85 nm² by 22.5 Å, with a dipole correction. Its k-mesh is 2×2 shifted for structures and 3×3 shifted for energies, which are extrapolated from a Gaussian smearing of 0.2 eV. Each energy had a search for lower electronic states. rev-vdW-DF2's also tested for a magnet, and the other methods have spin only where it found one. Wavenumbers are with the slab held still, so by the reduced mass the stretch of a bond to one of its atoms is too low, by up to about half where that atom is much the lighter. Reactants and products are each at their lowest found, and apart, from runs that aren't among those timed here. Atoms count as bonded within 1.22 times the sum of their covalent radii plus 0.1 Å, and hollows of different stacking aren't told apart.", "search": "The learned potential PET-MAD began 32 scans, and refined the lowest, which it also tried at 24 other places. Another learned potential climbed from 32 copies of the lowest tops. A second search began from a low pose of Al(Me-amd)* that DFT had relaxed. DFT tried 7 of the lowest paths, and a lower one may exist. Moves between sites and conformers are taken to be faster than the step. One calculator jumped between all these structures, which is the likely cause of any warning on its trajectory's energy.", "known_errors": ["Against 15 barriers of small molecules on Ru, Rh, Ir and NiAl, derived from measurements (three are those of functionals that match molecular beams, one of them RPBE), the mean absolute error was 0.41 eV (46% of the mean size) in rev-vdW-DF2, 0.50 (55%) in r²SCAN+rVV10, 0.35 (39%) in optB88-vdW and 0.16 (18%) in RPBE. On average rev-vdW-DF2 put the 7 from the gas 0.56 eV (77%) too low, the 5 splittings on the surface 0.29 eV (31%) too low and the 3 recombinations 0.28 eV (22%) too high. In rev-vdW-DF2, 29 differences between them of over 0.2 eV (0.87 on average) were 58% off, and 86% had the right sign. So rev-vdW-DF2 missed our pass mark (0.2 eV and 25%, with differences under 50% off and 85% right in sign). RPBE met it. Trends between faces are barely tested. No measured case had a halogen, a precursor or a large ligand, or was on Mo or a silicide.", "In all 26 whole reactions that were checked against tabulated enthalpies (of metal halides, carbonyls and RuO₄), all four methods put the way from the gaseous precursor to the film too far uphill, by a mean 1.6 to 1.9 eV a molecule (47% to 57% of the mean size). Their spread doesn't show this error, and how it's shared among the steps is unknown.", "A random 162 steps were searched again on PET-MAD alone, about three times as hard and from another seed. In rev-vdW-DF2 its top was over 0.1 eV lower (about 14% of a typical barrier) in 24, and that much higher in 11. Only 10 of the lower ones were converged saddles that lead to the products, and those were at most 0.5 eV lower.", "As a test of the program alone, VASP made r²SCAN+rVV10 single points on the same structures for 1099 steps of smaller fragments without spin. Its barriers differed from our DFT code's by a mean 0.004 eV (0.6% of their mean size), and by at most 0.03."], "outcome": "The top is a saddle that was converged on DFT's forces, with a negative curvature along its mode. DFT relaxations from its two sides gave the structures before and after it. Those could stop at 0.05 eV/Å, so either may be a shelf and no true minimum.", "top_above_the_reactants_eV": {"rev-vdW-DF2": 1.02, "r²SCAN+rVV10": 1.37, "optB88-vdW": 1.06, "RPBE": 1.96, "range": "0.94 eV, 70% of their mean size (0.35 eV without RPBE)"}, "reaction_energy_eV": {"rev-vdW-DF2": 0.8, "r²SCAN+rVV10": 1.0, "optB88-vdW": 0.87, "RPBE": 1.79, "range": "0.99 eV, 89% of their mean size (0.20 eV without RPBE)", "signs": "agree"}, "rates": {"about": "By transition-state theory, at kT/h over the highest in free energy of the top and the two sides, with no tunnelling, diffusion or count of equivalent paths. Where two fragments meet, a constant is per site, and is to be multiplied by both coverages. The adsorbate's atoms vibrate harmonically on a rigid slab, with imaginary modes and those under 50 cm⁻¹ raised to that, which understates the entropy of what is loosely bound.", "°C": [200, 300, 400], "forward": {"rev-vdW-DF2_zero_point_change_to_the_top_eV": -0.02, "rev-vdW-DF2_prefactor_over_the_top_at_300_°C_per_s": "5.3e+10", "log10_rate_constant_per_s": {"rev-vdW-DF2": [0.0, 1.9, 3.2], "r²SCAN+rVV10": [-3.7, -1.2, 0.6], "optB88-vdW": [-0.3, 1.6, 2.9], "RPBE": [-10.0, -6.4, -3.9], "range": [10.0, 8.3, 7.1], "range_without_RPBE": [3.7, 3.1, 2.6]}}, "backward": {"rev-vdW-DF2_zero_point_change_to_the_top_eV": -0.01, "rev-vdW-DF2_prefactor_over_the_top_at_300_°C_per_s": "2.8e+12", "log10_rate_constant_per_s": {"rev-vdW-DF2": [10.1, 10.5, 10.8], "r²SCAN+rVV10": [8.5, 9.2, 9.7], "optB88-vdW": [10.5, 10.8, 11.1], "RPBE": [10.7, 11.0, 11.2], "range": [2.2, 1.8, 1.5], "range_without_RPBE": [2.0, 1.6, 1.4]}}}, "in_rev-vdW-DF2": {"apart": {"Al(Me-amd)*": "Al to 3 Co", "Al*": "Al to 3 Co", "Me-amd*": "N to 2 Co; N to 1 Co"}, "along_the_path": {"before": {"eV_against_the_top_on_the_structures_mesh": -0.29, "parting_Al1–N12_Å": 1.97, "bonded": "Al to 3 Co; N to 1 Co (×2)"}, "top": {"eV_against_the_top_on_the_structures_mesh": 0.0, "parting_Al1–N12_Å": 2.78, "bonded": "Al to 3 Co; N to 1 Co (×2)"}, "after": {"eV_against_the_top_on_the_structures_mesh": -0.13, "parting_Al1–N12_Å": 4.18, "bonded": "Al to 3 Co; N to 1 Co (×2)"}}, "at_the_top": {"bonds_to_the_slab_Å": {"Al1–Co(s)": [2.36, 2.38, 2.53], "N6–Co(s)": [1.95], "N12–Co(s)": [1.98]}, "own_bonds_Å": {"C2–N6": 1.47, "N6–C7": 1.33, "C7–C8": 1.51, "C7–N12": 1.35, "N12–C13": 1.47}, "bader_charge_e": 0.35, "bader_charges_e": {"Al1": 0.86, "C2": 0.32, "N6": -1.1, "C7": 0.99, "C8": 0.01, "N12": -1.13, "C13": 0.31}, "work_function_eV": {"clean": 5.21, "with_it": 3.67}, "d_band_centre_of_the_bonded_atoms_when_clean_eV": -1.39, "moment_of_the_cell_μB": {"clean": 106.89, "with_it": 105.74}, "largest_move_of_a_slab_atom_Å": 0.16, "wavenumbers_cm-1": "98i 55 70 95 107 122 132 187 197 225 230 242 255 284 364 429 521 539 606 801 946 999 1016 1064 1075 1092 1119 1126 1341 1353 1367 1395 1405 1418 1420 1425 1436 1457 1470 2871 2877 2921 2933 2943 2955 2957 3009 3070", "structure_Å": "Al1 0.00 0.00 1.89; C2 3.71 -2.72 2.84; H3 4.06 -3.74 3.07; H4 4.48 -2.24 2.22; H5 3.63 -2.14 3.77; N6 2.45 -2.74 2.09; C7 1.32 -2.94 2.76; C8 1.33 -3.36 4.21; H9 0.62 -4.18 4.37; H10 2.32 -3.71 4.52; H11 1.04 -2.54 4.87; N12 0.13 -2.76 2.13; C13 -1.09 -3.08 2.88; H14 -1.08 -2.65 3.90; H15 -1.26 -4.17 2.94; H16 -1.95 -2.64 2.35; Co(s) -1.27 -0.46 -0.04; Co(s) 1.32 -0.44 -0.04; Co(s) 0.03 1.70 0.02; Co(s) 2.52 -2.61 0.14; Co(s) 0.01 -2.60 0.16"}}, "run_times": ["a search for a fragment's poses with the learned potential PET-MAD (80 atoms): 612 s on 16 vCPUs (AMD EPYC).", "a search for a step's saddles with the learned potential PET-MAD, 2 runs (80 atoms): 609 to 1,245 s each on 16 vCPUs (AMD EPYC, Intel Xeon).", "rev-vdW-DF2 search for a saddle and its ends in our DFT code, with the learned potential PET-MAD choosing the steps, 3 runs (80 atoms): 669 to 1,786 s each on 16 vCPUs (AMD EPYC, Intel Xeon).", "rev-vdW-DF2 relaxation of a slab in our DFT code (64 atoms): 82 s on 16 vCPUs (Intel Xeon).", "rev-vdW-DF2 single point on a slab in our DFT code, with a search for lower electronic states, 3 runs (64 to 80 atoms): 138 to 294 s each on 16 vCPUs (AMD EPYC, Intel Xeon).", "r²SCAN+rVV10 single point on a slab in our DFT code, with a search for lower electronic states, 2 runs (64 to 80 atoms): 241 to 514 s each on 16 vCPUs (AMD EPYC).", "optB88-vdW single point on a slab in our DFT code, with a search for lower electronic states, 2 runs (64 to 80 atoms): 245 to 277 s each on 16 vCPUs (AMD EPYC, Intel Xeon).", "RPBE single point on a slab in our DFT code, with a search for lower electronic states, 2 runs (64 to 80 atoms): 124 to 558 s each on 16 vCPUs (AMD EPYC, Intel Xeon).", "searches for saddles and their ends with a learned potential, and not DFT (80 atoms): 16 s on one shared H100.", "rev-vdW-DF2 force constants of an adsorbate by finite differences in our DFT code, 3 runs (80 atoms): 673 to 1,191 s each on 16 vCPUs (AMD EPYC, Intel Xeon)."]}